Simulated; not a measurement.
{"formula": "Na7US6", "space_group": "R3", "property": "magnetic ground state among collinear orders", "method": {"name": "r²SCAN", "program": "dft", "known_error": "On compounds of Ce, Yb and the actinides in our tests, it told rightly whether a magnet has a net moment or is an antiferromagnet in 29 of 41, and gave moments to 30 of 43 that have no magnetic order. Its competing phases and elements may have used any of our builds. Put on one zero, their energies agreed within 0.13 meV per atom in nine of ten, but about one magnetic run in fifty ended in another state."}, "notes": ["The moments are spins alone, and a site's is that within a sphere whose radius is about 0.4 of its atom's shortest bond.", "A label such as S1 counts that element's sites, in the structure's order.", "The values with spin–orbit coupling rest on a further run, with no atom moved and the spins started along c. All the others leave it out. A small change in an actinide's spin doesn't show that the coupling matters little.", "A partly filled 5f shell has several states in r²SCAN, and a calculation can end in one that is up to 0.1 eV per atom above the lowest, with another gap and another ranking of the magnetic orders.", "The moments on uranium are the spins alone, without the orbital moment, which opposes the spin and is usually as large or larger. The real moments on uranium, and their order, may be quite different, or they may vanish.", "r²SCAN puts the filled 5f levels of uranium too high and the empty ones too low, so the real gap may be much wider than r²SCAN's.", "With spin–orbit coupling a gap in r²SCAN is usually too narrow, so it needn't be nearer the real one than the gap without."], "caution": "Some of these results are doubtful; see the notes after them.", "values": {"magnetic_order": "antiferromagnetic", "kind_of_order_is_decided_in_this_method": true, "net_moment_μB_per_formula_unit": 0.0, "site_moments_μB": {"U": [1.21, -1.21], "S1": [0.04, -0.04], "S2": [0.04, -0.04]}, "with_spin_orbit": {"sizes_of_spin_moments_μB": {"U": 1.1}}, "without_it_on_the_same_k_points": {"sizes_of_spin_moments_μB": {"U": 1.21}}, "list_of_orders": [{"order": "the ground state's order (spins opposed in all of the U–U pairs at 7.77 Å)", "energy_meV_per_magnetic_atom": -0.9}, {"order": "spins opposed in 2/3 of the U–U pairs at 7.77 Å", "energy_meV_per_magnetic_atom": -0.9}, {"order": "spins opposed in 1/3 of the U–U pairs at 7.77 Å", "energy_meV_per_magnetic_atom": -0.6}, {"order": "parallel spins", "energy_meV_per_magnetic_atom": 0}]}, "structure": {"cell": {"a": 7.842, "c": 18.93}, "sites": [["Na", "3a", 0, 0, 0], ["Na", "9b", 0.0098, 0.3879, 0.4502], ["Na", "9b", 0.0163, 0.7361, 0.5697], ["U", "3a", 0, 0, 0.3423], ["S", "9b", 0.055, 0.6711, 0.0861], ["S", "9b", 0.0647, 0.3621, 0.9324]], "relaxed_in": "r²SCAN", "starting_structure": "a calculated one from the Alexandria database"}, "ground_state": {"method": "r²SCAN", "program": "dft", "energy_above_hull_meV_per_atom": 51}, "notes_on_the_results": {"notes": ["By their coarse meshes of k-points, the list's energies can be several meV off.", "Spins are opposed in all of the U–U pairs at 7.77 Å and in none at 7.84 Å. The spins form alternating (001) layers, 6.3 Å apart. With its spins parallel, the net moment is 1.00 μB per formula unit, which counts the spin outside the spheres too. The spins lie 7.8 Å or more apart and hardly couple, so they would be paramagnetic at all but the lowest temperatures.", "This is the lowest state found from five collinear starts. The list's distances and energies, per U, are from rougher runs with fewer k-points, on the structure relaxed from parallel spins. With the full k-points, and relaxed only where that promised a gain, this state lies 0.9 meV per U below parallel spins. Relaxing this order promised next to no gain, so its structure is the one to which the parallel start relaxed. The list leaves out the state without moments, which lies at +669."]}}